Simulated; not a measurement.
{"material": "amorphous Co₆₆P₂₄B₁₀", "nominal_atomic_percent": {"B": 10.0, "Co": 66.0, "P": 24.0}, "how_its_cells_were_made": "The learned potential PET-OMat-S 1.0 cooled 4 melts of about 100 atoms (starting temperature 2500 to 2600 K) at 69 to 72 K/ps, with its pressure corrected to DFT's, to 45% of their starting temperature, and then to 300 K in a few ps. VASP, in r²SCAN at one k-point, with collinear spin from a ferromagnetic start, then relaxed each glass's atoms and volume at 0 K. So fast a quench leaves more disorder than a real glass has, and the composition may really crystallise or unmix.", "cell": "Number 1 of 4. One cell's values scatter about the glass's.", "atoms_in_the_cell": {"B": 10, "Co": 66, "P": 24}, "structure": {"method": "A learned potential's quench, relaxed in r²SCAN by VASP.", "cubic_cell_side_angstrom": 10.12, "positions_angstrom": {"B": [[0.37, 4.31, 2.52], [2.34, 6.06, 7.01], [6.96, 2.44, 7.83], [8.53, 9.76, 9.46], [4.37, 2.03, 6.36], [4.25, 6.63, 4.57], [6.03, 1.16, 6.63], [5.86, 9.05, 4.19], [5.27, 6.27, 8.78], [5.8, 1.89, 0.41]], "Co": [[8.51, 3.65, 7.4], [5.15, 3.17, 1.78], [9.54, 0.82, 0.83], [6.96, 6.72, 2.2], [1.55, 5.67, 3.62], [1.99, 8.07, 2.72], [3.23, 4.42, 0.83], [0.61, 8.35, 6.88], [7.39, 2.23, 1.75], [0.99, 5.64, 1.13], [5.74, 0.04, 2.61], [2.74, 7.53, 10.1], [7.78, 8.61, 3.64], [0.68, 8.56, 0.49], [6.22, 7.2, 5.04], [4.83, 6.49, 0.71], [6.9, 4.24, 3.39], [9.36, 4.9, 9.38], [5.06, 8.35, 9.28], [0.51, 5.99, 5.97], [10.1, 9.43, 2.84], [1.02, 6.59, 8.6], [4.24, 8.61, 5.32], [1.52, 3.1, 3.68], [7.38, 5.1, 5.73], [3.99, 3.21, 4.37], [1.82, 9.5, 4.83], [8.6, 4.75, 1.66], [9.62, 6.95, 2.72], [9.46, 2.28, 3.01], [8.41, 8.54, 1.06], [1.91, 0.84, 2.51], [8.89, 7.77, 8.68], [9.33, 9.75, 5.1], [3.64, 1.87, 0.39], [4.46, 6.33, 6.61], [5.14, 2.14, 8.3], [3.01, 7.93, 7.68], [4.26, 0.15, 7.23], [1.09, 2.93, 1.15], [0.35, 0.08, 8.62], [4.58, 5.34, 3.05], [2.84, 9.79, 9.2], [6.92, 3.49, 9.73], [3.58, 3.87, 6.77], [0.14, 2.76, 5.68], [1.97, 2.21, 8.74], [8.45, 1.63, 8.93], [4.66, 7.83, 2.94], [6.83, 9.44, 5.86], [8.12, 1.36, 6.51], [6.71, 0.0, 8.14], [3.41, 5.64, 8.71], [8.57, 7.53, 5.97], [3.61, 9.43, 1.27], [5.92, 4.55, 7.79], [2.5, 7.15, 5.31], [2.48, 1.66, 5.93], [6.17, 2.9, 5.64], [6.82, 6.77, 7.56], [9.42, 4.68, 4.11], [7.43, 1.1, 4.23], [7.11, 6.17, 9.83], [6.86, 0.15, 0.41], [1.02, 4.21, 7.55], [4.92, 0.77, 4.87]], "P": [[9.27, 6.66, 0.52], [3.55, 9.75, 3.46], [8.11, 0.26, 2.37], [5.19, 4.88, 5.21], [1.45, 4.33, 9.6], [6.01, 8.39, 1.19], [1.55, 0.78, 0.34], [8.0, 6.32, 4.04], [1.85, 4.27, 5.45], [3.75, 3.56, 8.99], [9.04, 2.96, 0.41], [5.4, 8.33, 7.13], [0.75, 1.15, 4.42], [5.74, 2.16, 3.49], [0.05, 2.14, 7.7], [2.98, 6.34, 1.93], [4.9, 0.38, 9.54], [3.1, 2.83, 2.33], [6.22, 4.9, 1.3], [8.76, 9.49, 7.27], [8.99, 5.79, 7.37], [2.08, 9.93, 7.1], [0.46, 7.75, 4.58], [8.27, 3.08, 5.01]]}}, "density": {"method": "The volume that VASP's r²SCAN gave after the learned potential's quench.", "known_error": "Against 31 measured amorphous metals it was 3% high on average, and its root-mean-square error in a change was 9%.", "g_per_cm3": 7.59}}